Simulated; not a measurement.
{"reaction": "[Sr(H₂O)₉]²⁺ + C₆H₅O₇³⁻ ⇌ [Sr(C₆H₅O₇)(H₂O)₅]⁻ + 4 H₂O", "what": "Binding of C₆H₅O₇³⁻, to give Sr(II) with 1 × citrate, at a net charge of −1", "ligand": {"name": "citrate", "as_a_neutral_molecule": "C₆H₈O₇", "SMILES_without_its_movable_protons,_and_with_its_donors_numbered": "[O-:1]C(CC([O-:4])=[O:5])(CC([O-:6])=[O:7])C([O-:2])=[O:3]"}, "about": "An equilibrium in water at 25 °C and infinite dilution, of the sort that decides what wet etches, cleans and polishes dissolve and keep in solution. A complex here has one central atom, and is given in its lowest form found, with whatever number of bound waters that has. Ions and ligands are crossed to fill series, so many of these species would really precipitate, polymerise or react further, or form too slowly to be seen, and none of that is considered.", "series": ["Binding of C₆H₅O₇³⁻, to give M(II) with 1 × citrate, at a net charge of −1", "Binding of L, with a charge of −3, to give Sr(II) with 1 × L, at a net charge of −1", "Binding of C₆H₅O₇³⁻, to give Sr(II) with n × citrate, at a net charge of +2 − 3n"], "method": {"solvent": "There are two models of the water, both inside a continuum. The fuller one gives each solute 12 explicit outer waters, beyond any that are bound to its centre. The other has no outer waters. The continuum has no hydrogen bonds, and hydrates small or highly charged ions too weakly, so without outer waters a reaction that neutralises charge is often too favourable by many powers of ten.", "structures": "The learned potential OrbMol-v2, with a cheap continuum and corrections from DFT, searched the number of bound waters, the donors, the protons' places, the shape and the conformation. The lowest forms were then relaxed in B3LYP-D4 by PySCF, in C-PCM water with SMD's radii, with def2-SVP on H to F, def2-TZVP on heavier atoms (less the main groups' f functions), and diffuse functions on N, chalcogens and halogens. They were ranked by their free energy in ωB97M-V, the main method, less 8 kJ/mol for each bound water, which is our estimate of its gain from outer waters. The lowest was given outer waters, as were any close second and any likely form with one or two more bound waters, which may last only among outer ones. The lowest of those was then taken, by that method and the potential's vibrations, or by DFT's own where those were in doubt. It's used in every method. The model with no outer waters uses the form from which that cluster was begun, which needn't be its own lowest. Except under its clusters, a species is described below as it is with no outer waters.", "outer_waters": "The learned potential searched about 250 arrangements of the outer waters on that form, and B3LYP-D4 relaxed the whole of the likeliest cluster in which the solute keeps its protons and ligands. Its vibrations are from one-sided differences of DFT's forces, less the potential's estimate of their anharmonic error. A solute X has the chemical potential of X(H₂O)₁₂, less that of (H₂O)₁₂ at a twelfth of the liquid's concentration. One minimum so stands for the liquid's many arrangements. Bound waters may come off as it relaxes, which leaves more than 12 outer ones, and those further ones are subtracted at water's own chemical potential. The solute's conformation isn't searched again among the waters, so it may keep an inner hydrogen bond that they would really open. A free ligand, or an ion with only water's ligands, usually has the mean of two or three independent searches. Any CCSD(T) value with outer waters is ωB97M-V's, plus what CCSD(T) changes in the reaction without them, in which each proton is for this counted as H₃O⁺ less H₂O. There is none if a species has another form among the waters.", "free_energies": "All methods share the terms for nuclear motion: a rigid rotor with B3LYP-D4's unscaled harmonic vibrations, from differences of its forces, with Grimme's free-rotor entropy for modes under about 100 cm⁻¹. Small imaginary wavenumbers, which waters' nearly free turns often give, count as real. The terms include the spin's multiplicity and the symmetry number, which for a complex and its clusters is that of its donors on the nearest ideal polyhedron, halved if it's chiral and its ligand isn't. A linear complex has the whole molecule's, if that is larger. Other forms, conformers and orbital degeneracy aren't counted. Solutes are at 1 mol/L, and water is the pure liquid.", "energies": "Final energies are single points by PySCF, in the def2-TZVPD basis with density fitting, in SMD's continuum of water at 25 °C, with SMD18's radii for Br and I and at least 2 Å for each metal. Elements past Kr have def2's scalar-relativistic core potentials, and there is no other relativity, no spin–orbit coupling and no counterpoise correction. The second continuum is C-PCM, with 1.2 times the van der Waals radii (1.32 Å for H, and at least 2.4 Å for metals) and no surface tensions. The values in a vacuum are on the same structures. There most ions with two or more negative charges don't bind their last electrons, which only the basis holds in.", "water": "With outer waters, a water molecule's chemical potential is the step from (H₂O)₁₂ to (H₂O)₁₃, by the means of about 16 searches of each. Without them, it's that of one molecule in the continuum, at 55.34 mol/L.", "properties": "Charges, spins and Wiberg's bond orders are of ωB97M-V's orbitals in SMD, in intrinsic atomic orbitals that are built on the free atoms' Hartree–Fock orbitals. The frontier levels are that calculation's too, where the lowest empty one is often a diffuse state, and the dipole is about the centre of mass.", "tests": "Of 464 species that were searched again with twice the starts, 13 came out over 14 kJ/mol lower with outer waters, which is 2.5 powers of ten in a constant, and 13 as much higher. The largest fall was 25 kJ/mol. Of 925 searches of outer waters on ions that had several, 1 ended over 25 kJ/mol above their middle one, or the lower of two. Such a stray is left out, but wouldn't be noticed in a complex with a ligand, which nearly always has only one. In 189 reactions with no outer waters, ωB97M-V/def2-QZVPPD was 2.9 kJ/mol from the main method on average (4.2% of their free energies' mean size). In 189 reactions with no outer waters, ωB97M-V by Psi4 was 0.9 kJ/mol from the main method on average (1.3% of their free energies' mean size).", "runs": "The runs below include those on rival forms, whose warnings needn't apply to the forms that are used."}, "results": [{"model": "with 12 outer waters", "equation": "[Sr(H₂O)₉]²⁺ + C₆H₅O₇³⁻ ⇌ [Sr(C₆H₅O₇)(H₂O)₅]⁻ + 4 H₂O", "known_error": "Against 553 binding constants that were measured, or follow from measured constants, ωB97M-V's values with 12 outer waters were 2.5 powers of ten off on average (50% of their mean size), with a mean error of +1.8. The other methods' average misses were: PBE0-D3(BJ) 3.3, r²SCAN-D4 2.9, CCSD(T) 2.5 (on 131). Between like-charged cases that differ only in the ion or the ligand, the 2741 changes were off by 67% of their measured mean size, and 92% of the 1754 of a power of ten or more had the right sign. Within one oxidation state, the 2708 changes were off by 67% of their measured mean size, and 92% of the 1736 of a power of ten or more had the right sign. The check of ωB97M-V, whose marks were 2 powers of ten, 50% and 85%, was missed. For the 80 with a ligand that we class, like this one, as binding by three or more donors, the mean error was +6.2, with a standard deviation of 4.0. For the 16 with this case's charges, the mean error was +4.6, with a standard deviation of 1.6. For the 11 with this ion, the mean error was +0.3, with a standard deviation of 3.9. For the 14 with this ligand, the mean error was +4.2, with a standard deviation of 1.5.", "scatter": "Independent searches of one solute's outer waters scatter by about 6 kJ/mol, which here is a standard deviation of about 1.4 in the value.", "log₁₀ K of binding": {"ωB97M-V": 6.8, "PBE0-D3(BJ)": 11.1, "r²SCAN-D4": 8.9}, "agreement": "The 3 methods agree in sign, and span 4.3, or 63% of ωB97M-V's value. They share the structures and the model of the water, whose errors aren't in that spread."}, {"model": "with no outer waters", "equation": "[Sr(H₂O)₉]²⁺ + C₆H₅O₇³⁻ ⇌ [Sr(C₆H₅O₇)(H₂O)₅]⁻ + 4 H₂O", "known_error": "Against 553 binding constants that were measured, or follow from measured constants, ωB97M-V's values with no outer waters were 9.3 powers of ten off on average (185% of their mean size), with a mean error of +9.3. The other methods' average misses were: PBE0-D3(BJ) 10.0, r²SCAN-D4 10.1, LC-ωPBE-D3(BJ) 10.4, CCSD(T) 9.1 (on 188). Between like-charged cases that differ only in the ion or the ligand, the 2741 changes were off by 121% of their measured mean size, and 93% of the 1754 of a power of ten or more had the right sign. Within one oxidation state, the 2708 changes were off by 120% of their measured mean size, and 93% of the 1736 of a power of ten or more had the right sign. The check of ωB97M-V, whose marks were 2 powers of ten, 50% and 85%, was missed. For the 80 with a ligand that we class, like this one, as binding by three or more donors, the mean error was +16.8, with a standard deviation of 9.9. For the 16 with this case's charges, the mean error was +13.9, with a standard deviation of 3.7. For the 11 with this ion, the mean error was +4.6, with a standard deviation of 4.9. For the 14 with this ligand, the mean error was +14.1, with a standard deviation of 5.5.", "log₁₀ K of binding": {"ωB97M-V": 12.5, "PBE0-D3(BJ)": 13.4, "r²SCAN-D4": 11.9, "LC-ωPBE-D3(BJ)": 14.2}, "agreement": "The 4 methods agree in sign, and span 2.3, or 18% of ωB97M-V's value. They share the structures and the model of the water, whose errors aren't in that spread.", "in_another_continuum": {"ωB97M-V in C-PCM": 17.1}}], "free_energy's_parts_kJ_per_mol": {"ωB97M-V energy in a vacuum": -1743.8, "ωB97M-V SMD solvation": 1720.0, "B3LYP-D4 nuclear motion, with spin and symmetry": -47.9, "total with no outer waters": -71.6, "ωB97M-V change to the model with outer waters": 32.6, "total with 12 outer waters": -39.0}, "species": [{"species": "[Sr(H₂O)₉]²⁺", "spin": "singlet", "coordination_number": 9, "shape": "tricapped trigonal prismatic", "bonds_to_the_centre": [{"donor": "H₂O", "B3LYP-D4_lengths_Å": [2.649, 2.651, 2.651, 2.652, 2.655, 2.657, 2.689, 2.695, 2.705], "ωB97M-V_bond_orders": [0.05, 0.05, 0.05, 0.05, 0.05, 0.05, 0.04, 0.04, 0.04]}], "ωB97M-V_charges_e": {"Sr": 1.78, "H₂O, on average": 0.02}, "most_positive_proton": {"on": "O", "ωB97M-V_charge_e": 0.421, "B3LYP-D4_bond_length_Å": 0.969}, "ωB97M-V_levels_eV": {"highest filled": -11.911, "lowest empty": 0.243}, "ωB97M-V_dipole_D": 2.16, "ωB97M-V_SMD_solvation_energy_kJ_per_mol": -810.6, "B3LYP-D4_zero_point_energy_kJ_per_mol": 547.8, "B3LYP-D4_symmetric_stretch_of_the_bonds_to_the_centre_cm⁻¹": 219, "symmetry_number": 6, "searched": {"relaxations by the learned potential": 264, "constitutions ranked by DFT": 10, "forms that DFT began to relax": 6}, "other_forms": [{"form": "[Sr(H₂O)₈]²⁺", "spin": "singlet", "shape": "square antiprismatic", "donors": {"H₂O": 8}, "free_energy_above_it_with_no_outer_waters_kJ_per_mol": {"ωB97M-V": 1.1, "PBE0-D3(BJ)": -2.7, "r²SCAN-D4": 2.9, "LC-ωPBE-D3(BJ)": -4.3}}, {"form": "[Sr(H₂O)₇]²⁺", "spin": "singlet", "shape": "capped trigonal prismatic", "donors": {"H₂O": 7}, "free_energy_above_it_with_no_outer_waters_kJ_per_mol": {"ωB97M-V": 0.8, "PBE0-D3(BJ)": -6.0, "r²SCAN-D4": 3.9, "LC-ωPBE-D3(BJ)": -8.9}}], "forms_compared_with_outer_waters": {"about": "Each is from its own search, and as DFT left it. Their free energies are by ωB97M-V and the learned potential's vibrations, and are unsure by about 10 kJ/mol. ", "forms": [{"form": "[Sr(H₂O)₉]²⁺", "spin": "singlet", "shape": "capped square antiprismatic", "donors": {"H₂O": 9}, "free_energy_kJ_per_mol": 0}, {"form": "[Sr(H₂O)₇]²⁺", "spin": "singlet", "shape": "capped trigonal prismatic", "donors": {"H₂O": 7}, "free_energy_kJ_per_mol": 7}]}, "its_clusters_with_outer_waters": [{"hydrogen_bonds_given_to_the_outer_waters": 16, "hydrogen_bonds_taken_from_them": 8, "ωB97M-V_charge_on_them_e": 0.35, "B3LYP-D4_bonds_to_the_centre_Å": {"H₂O": [2.667, 2.672, 2.692, 2.709, 2.725, 2.726, 2.738, 2.742, 2.793]}, "ωB97M-V_chemical_potential_less_that_with_no_outer_waters_kJ_per_mol": 20.3}, {"hydrogen_bonds_given_to_the_outer_waters": 15, "hydrogen_bonds_taken_from_them": 6, "ωB97M-V_charge_on_them_e": 0.44, "B3LYP-D4_bonds_to_the_centre_Å": {"H₂O": [2.648, 2.669, 2.695, 2.701, 2.701, 2.717, 2.749, 2.789, 2.792]}, "ωB97M-V_chemical_potential_less_that_with_no_outer_waters_kJ_per_mol": 24.8}]}, {"species": "C₆H₅O₇³⁻", "spin": "singlet", "the_ligands'_movable_protons_are_on": {"alcohol O": 1}, "most_positive_proton": {"on": "O", "ωB97M-V_charge_e": 0.385, "B3LYP-D4_bond_length_Å": 0.98}, "ωB97M-V_most_negative_donor's_charge_e": -0.79, "ωB97M-V_levels_eV": {"highest filled": -9.117, "lowest empty": 1.081}, "ωB97M-V_dipole_D": 4.81, "ωB97M-V_SMD_solvation_energy_kJ_per_mol": -1658.4, "B3LYP-D4_zero_point_energy_kJ_per_mol": 300.8, "symmetry_number": 1, "searched": {"relaxations by the learned potential": 264, "constitutions ranked by DFT": 3, "forms that DFT began to relax": 4}, "its_clusters_with_outer_waters": [{"hydrogen_bonds_given_to_the_outer_waters": 0, "hydrogen_bonds_taken_from_them": 10, "ωB97M-V_charge_on_them_e": -0.82, "ωB97M-V_chemical_potential_less_that_with_no_outer_waters_kJ_per_mol": -39.9}, {"hydrogen_bonds_given_to_the_outer_waters": 0, "hydrogen_bonds_taken_from_them": 12, "ωB97M-V_charge_on_them_e": -0.9, "ωB97M-V_chemical_potential_less_that_with_no_outer_waters_kJ_per_mol": -43.4}, {"hydrogen_bonds_given_to_the_outer_waters": 0, "hydrogen_bonds_taken_from_them": 12, "ωB97M-V_charge_on_them_e": -0.86, "ωB97M-V_chemical_potential_less_that_with_no_outer_waters_kJ_per_mol": -43.7}]}, {"species": "[Sr(C₆H₅O₇)(H₂O)₅]⁻", "spin": "singlet", "coordination_number": 8, "shape": "dodecahedral", "bonds_to_the_centre": [{"donor": "carboxyl O (like atom 4) of C₆H₅O₇", "B3LYP-D4_lengths_Å": [2.537], "ωB97M-V_bond_orders": [0.07]}, {"donor": "alcohol OH of C₆H₅O₇", "B3LYP-D4_lengths_Å": [2.549], "ωB97M-V_bond_orders": [0.05]}, {"donor": "carboxyl O (like atom 2) of C₆H₅O₇", "B3LYP-D4_lengths_Å": [2.573], "ωB97M-V_bond_orders": [0.06]}, {"donor": "H₂O", "B3LYP-D4_lengths_Å": [2.604, 2.609, 2.633, 2.642, 2.68], "ωB97M-V_bond_orders": [0.05, 0.05, 0.05, 0.05, 0.04]}], "ωB97M-V_charges_e": {"Sr": 1.77, "C₆H₅O₇": -2.89, "H₂O, on average": 0.02}, "the_ligands'_movable_protons_are_on": {"alcohol O, bound to the centre": 1}, "most_positive_proton": {"on": "O", "ωB97M-V_charge_e": 0.424, "B3LYP-D4_bond_length_Å": 0.969}, "ωB97M-V_levels_eV": {"highest filled": -9.366, "lowest empty": 0.437}, "ωB97M-V_dipole_D": 40.91, "ωB97M-V_SMD_solvation_energy_kJ_per_mol": -625.9, "B3LYP-D4_zero_point_energy_kJ_per_mol": 608.1, "symmetry_number": 0.5, "searched": {"relaxations by the learned potential": 616, "constitutions ranked by DFT": 58, "forms that DFT began to relax": 18}, "other_forms": [{"form": "[Sr(C₆H₅O₇)(H₂O)₆]⁻", "spin": "singlet", "shape": "square antiprismatic", "donors": {"carboxyl O (like atom 4) of C₆H₅O₇": 1, "carboxyl O (like atom 2) of C₆H₅O₇": 1, "H₂O": 6}, "the_ligands'_movable_protons_are_on": {"alcohol O": 1}, "free_energy_above_it_with_no_outer_waters_kJ_per_mol": {"ωB97M-V": 14.7, "PBE0-D3(BJ)": 15.1, "r²SCAN-D4": 9.5, "LC-ωPBE-D3(BJ)": 21.0}}, {"form": "[Sr(C₆H₅O₇)(H₂O)₅]⁻", "spin": "singlet", "shape": "dodecahedral", "donors": {"carboxyl O (like atom 4) of C₆H₅O₇": 2, "carboxyl O (like atom 2) of C₆H₅O₇": 1, "H₂O": 5}, "the_ligands'_movable_protons_are_on": {"alcohol O": 1}, "free_energy_above_it_with_no_outer_waters_kJ_per_mol": {"ωB97M-V": 10.2, "PBE0-D3(BJ)": 15.9, "r²SCAN-D4": 8.4, "LC-ωPBE-D3(BJ)": 19.8}}], "B3LYP-D4_harmonic_wavenumbers_cm⁻¹": "15 27 34 40 45 48 53 56 64 67 70 78 81 85 97 101 106 108 112 140 141 142 150 151 155 167 176 183 189 196 202 216 221 227 233 255 302 323 328 332 340 344 350 363 396 429 514 554 578 626 676 704 760 782 812 841 908 914 938 957 1058 1110 1114 1241 1256 1303 1319 1380 1401 1403 1412 1434 1468 1565 1570 1573 1575 1576 1581 1588 1600 3043 3055 3110 3143 3186 3769 3770 3770 3770 3771 3845 3849 3850 3851 3852", "B3LYP-D4_atoms_Å": "Sr 0.000 0.000 0.000; O -0.680 0.641 -2.372; C -1.284 -0.415 -3.125; C -2.793 -0.475 -2.834; C -3.219 -0.738 -1.385; O -2.333 -0.869 -0.486; O -4.457 -0.809 -1.168; C -1.036 -0.155 -4.629; C -1.479 1.234 -5.115; O -1.965 1.335 -6.267; O -1.290 2.218 -4.327; C -0.605 -1.761 -2.738; O 0.320 -1.734 -1.875; O -1.022 -2.792 -3.319; H -3.259 -1.250 -3.461; H -3.253 0.479 -3.139; H 0.049 -0.222 -4.821; H -1.527 -0.928 -5.231; O 1.581 0.950 1.944; O 2.290 0.713 -1.086; O -1.359 0.028 2.265; O -0.670 2.519 0.108; O 0.970 -2.120 1.161; H 1.808 1.893 1.934; H 2.322 0.827 -2.049; H -2.327 0.058 2.218; H -0.687 3.084 -0.680; H 1.404 -2.827 0.659; H 2.422 0.500 2.117; H -1.124 0.596 3.015; H -0.841 1.462 -2.913; H 1.368 -2.152 2.044; H -0.521 3.123 0.851; H 2.852 1.419 -0.731", "forms_compared_with_outer_waters": {"about": "Each is from its own search, and as DFT left it. Their free energies are by ωB97M-V and the learned potential's vibrations, and are unsure by about 10 kJ/mol. ", "forms": [{"form": "[Sr(C₆H₅O₇)(H₂O)₅]⁻", "spin": "singlet", "shape": "square antiprismatic", "donors": {"alcohol OH of C₆H₅O₇": 1, "carboxyl O (like atom 4) of C₆H₅O₇": 1, "carboxyl O (like atom 2) of C₆H₅O₇": 1, "H₂O": 5}, "the_ligands'_movable_protons_are_on": {"alcohol O, bound to the centre": 1}, "free_energy_kJ_per_mol": 0}, {"form": "[Sr(C₆H₅O₇)(H₂O)₆]⁻", "spin": "singlet", "shape": "dodecahedral", "donors": {"carboxyl O (like atom 4) of C₆H₅O₇": 1, "carboxyl O (like atom 2) of C₆H₅O₇": 1, "H₂O": 6}, "the_ligands'_movable_protons_are_on": {"alcohol O": 1}, "free_energy_kJ_per_mol": 21}]}, "its_clusters_with_outer_waters": [{"hydrogen_bonds_given_to_the_outer_waters": 8, "hydrogen_bonds_taken_from_them": 10, "ωB97M-V_charge_on_them_e": -0.25, "B3LYP-D4_bonds_to_the_centre_Å": {"alcohol OH of C₆H₅O₇": [2.525], "carboxyl O (like atom 2) of C₆H₅O₇": [2.61], "carboxyl O (like atom 4) of C₆H₅O₇": [2.612], "H₂O": [2.598, 2.629, 2.64, 2.682, 2.727]}, "ωB97M-V_chemical_potential_less_that_with_no_outer_waters_kJ_per_mol": -23.3}], "the_first_cluster's_B3LYP-D4_atoms_Å": "Sr 0.000 0.000 0.000; O -1.081 0.749 -2.156; C -1.758 -0.243 -2.925; C -3.205 -0.386 -2.425; C -3.344 -0.696 -0.936; O -2.333 -1.133 -0.308; O -4.472 -0.512 -0.404; C -1.725 0.165 -4.415; C -2.208 1.587 -4.711; O -2.758 1.801 -5.827; O -2.005 2.496 -3.849; C -0.988 -1.582 -2.771; O 0.078 -1.568 -2.085; O -1.465 -2.581 -3.357; H -3.713 -1.192 -2.978; H -3.762 0.538 -2.638; H -0.681 0.122 -4.772; H -2.304 -0.550 -5.013; O 1.129 0.957 2.290; O 2.559 -0.410 -0.444; O -1.771 1.562 1.085; O 0.904 2.477 -0.491; O 0.454 -2.106 1.525; H 2.093 0.857 2.316; H 3.098 0.382 -0.214; H -2.590 1.253 1.534; H 0.682 2.923 -1.345; H 1.266 -2.639 1.336; H 0.782 0.383 3.018; H -1.436 2.330 1.582; H -1.377 1.615 -2.527; H 0.500 -1.831 2.465; H 0.592 3.066 0.228; H 2.966 -1.159 0.017; O 1.857 -3.553 -1.865; H 1.198 -2.811 -1.982; H 2.567 -3.371 -2.499; O 0.013 -0.846 3.985; H 0.264 -1.030 4.902; H -0.972 -0.990 3.926; O 0.393 3.626 -2.945; H -0.440 3.298 -3.349; H 0.308 4.591 -2.939; O 2.562 -3.650 0.761; H 2.393 -3.621 -0.216; H 3.463 -3.313 0.878; O -4.049 0.395 2.098; H -4.292 -0.005 1.217; H -4.820 0.908 2.383; O 0.102 3.465 2.001; H 0.391 4.186 2.579; H 0.574 2.654 2.304; O -3.263 -0.157 -7.660; H -3.572 0.327 -8.440; H -3.069 0.545 -6.989; O -3.369 4.386 -6.455; H -3.137 3.461 -6.185; H -3.151 4.925 -5.681; O -2.601 -1.411 3.644; H -3.137 -0.724 3.187; H -2.484 -2.106 2.951; O -0.329 -5.050 -2.933; H -0.772 -4.181 -3.098; H 0.529 -4.771 -2.556; O -2.135 -3.134 1.520; H -1.162 -2.998 1.552; H -2.397 -2.457 0.851; O 3.582 2.098 -0.020; H 3.759 2.353 0.898; H 2.641 2.359 -0.182"}], "run_times": ["a search by a learned potential (OrbMol-v2, with a cheap continuum), with single points by B3LYP-D4 in C-PCM water in PySCF, 2 runs (3 to 28 atoms): 18 to 213 s each on 8 vCPUs (AMD EPYC, Intel Xeon).", "relaxation of the likeliest forms by B3LYP-D4 in C-PCM water, in PySCF, 2 runs (18 to 28 atoms): 375 to 1,068 s each on 8 vCPUs (AMD EPYC).", "a search by a learned potential (OrbMol-v2, with a cheap continuum), with single points and forces by B3LYP-D4 in C-PCM water in PySCF (28 atoms): 364 s on 8 vCPUs (AMD EPYC).", "relaxation of the likeliest forms by B3LYP-D4 in C-PCM water, in PySCF (3 atoms): 17 s on 4 vCPUs (AMD EPYC).", "vibrations by B3LYP-D4 in C-PCM water, in PySCF (3 atoms): 5 s on 4 vCPUs (AMD EPYC).", "def2-TZVPD single points in PySCF, in four functionals in SMD water, and in ωB97M-V also in C-PCM and a vacuum, 9 runs (3 to 28 atoms): 11 to 888 s each on 4 vCPUs (AMD EPYC, Intel Xeon).", "vibrations by B3LYP-D4 in C-PCM water, in PySCF, 4 runs (18 to 28 atoms): 273 to 844 s each on 16 vCPUs (AMD EPYC, Intel Xeon).", "a search of outer waters by a learned potential (OrbMol-v2, with a cheap continuum), 9 runs (54 to 73 atoms): 980 to 1,982 s each on 32 vCPUs (AMD EPYC).", "relaxation with outer waters by B3LYP-D4 in C-PCM water, in PySCF, 7 runs (54 to 64 atoms): 632 to 979 s each on 16 vCPUs (AMD EPYC, Intel Xeon).", "def2-TZVPD single points in PySCF, in three functionals in SMD water, 5 runs (54 to 64 atoms): 712 to 1,030 s each on 32 vCPUs (AMD EPYC, Intel Xeon).", "def2-TZVPD single points in PySCF, in three functionals in SMD water, 2 runs (58 atoms): 1,025 to 1,082 s each on 16 vCPUs (AMD EPYC).", "vibrations with outer waters by B3LYP-D4 in C-PCM water, in PySCF, 17 runs (54 to 70 atoms): 1,976 to 4,033 s each on 32 vCPUs (AMD EPYC, Intel Xeon).", "a search by a learned potential (OrbMol-v2, with a cheap continuum), with single points by B3LYP-D4 in C-PCM water in PySCF, 2 runs (18 to 37 atoms): 146 to 1,433 s each on 16 vCPUs (AMD EPYC, Intel Xeon).", "relaxation of the likeliest forms by B3LYP-D4 in C-PCM water, in PySCF, 2 runs (34 to 40 atoms): 2,538 to 3,080 s each on 16 vCPUs (AMD EPYC).", "a search by a learned potential (OrbMol-v2, with a cheap continuum), with single points and forces by B3LYP-D4 in C-PCM water in PySCF (40 atoms): 1,403 s on 16 vCPUs (Intel Xeon).", "def2-TZVPD single points in PySCF, in four functionals in SMD water, and in ωB97M-V also in C-PCM and a vacuum, 6 runs (31 to 34 atoms): 1,318 to 1,918 s each on 8 vCPUs (AMD EPYC, Intel Xeon).", "def2-TZVPD single points in PySCF, in four functionals in SMD water, and in ωB97M-V also in C-PCM and a vacuum, 2 runs (37 atoms): 987 to 1,072 s each on 16 vCPUs (AMD EPYC).", "vibrations by B3LYP-D4 in C-PCM water, in PySCF, 3 runs (34 to 37 atoms): 1,403 to 2,259 s each on 32 vCPUs (AMD EPYC, Intel Xeon).", "relaxation with outer waters by B3LYP-D4 in C-PCM water, in PySCF, 2 runs (70 to 73 atoms): 1,784 to 2,523 s each on 32 vCPUs (AMD EPYC).", "def2-TZVPD single points in PySCF, in three functionals in SMD water, 2 runs (70 to 73 atoms): 1,346 to 1,477 s each on 60 vCPUs (Intel Xeon)."]}